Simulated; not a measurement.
{"material": "amorphous SiO₂/largely crystalline HfO₂ with an oxide layer of 50% Al and 50% Ca", "family": "dipole layers between amorphous silica and largely crystalline hafnia", "design": {"dopant": "Ca", "codopant": "Al", "share": 50}, "added_cations_1e14_per_cm2": {"Al": 3.63, "Ca": 3.63}, "method": "Learned potentials made this structure. NEP89 quenched the two films, and PET-MAD relaxed them, and then, with every mass set to 25 u, melted the middle of the stack at 5000 K, held it at 3200 K for 4.5 ps, cooled it to 1400 K in 9 ps and then to 100 K, and relaxed it. r²SCAN at 500 eV (PAW, Γ point, dipole correction) then relaxed it for up to 12 steps, towards 0.12 eV/Å. Atoms tagged 0 stayed where the potentials put them, and those tagged 2 moved as one body. The undoped stacks' and crystalline oxides' values were calculated beforehand in the DFT code, with the same PAW files. A threshold shift is the vacuum step of a blank, which is the same stack with a layer of HfO₂, less this stack's.", "check_against_measurements": "This method missed its check: for six elements, differences between mean shifts were 0.32 V off, where 0.25 was allowed and predicting no change gives 0.44. That supports a large change's direction, and not its size. The other quantities are unchecked. Measured with Al alone, in other stacks: +40 mV for each 10¹⁴/cm² (Suarez-Segovia et al., IEEE Electron Device Letters), and +0.12 V for 0.56 nm of its oxide (Zheng et al., IEEE Transactions on Electron Devices, 2022). No measured shift was compared for Ca.", "limits": "There is no silicon channel, gate metal or fixed charge, and the layer was put at the interface by hand. The potentials have no explicit long-range electrostatics. PET-MAD's energies favour large dipoles more than r²SCAN's do, so it probably exaggerates differences between layers. The slab's free faces can set its gap. The melt's height is fixed by an assumed volume for each oxide, which the added thickness mostly repeats.", "note": "This is one small glass. Its step scatters from glass to glass by 0.6 to 1.2 V, depending on the layer, so only the mean of many is a prediction. A state's shares are as the DFT code divides it among the atoms, and another division would give other shares.", "zero_of_the_shifts": "The blank only adds HfO₂ to HfO₂, which should shift nothing, yet its vacuum step lies 0.26 ± 0.05 V from that of the stack with no layer, for an unknown cause. So the zero of these shifts is unsure by about that much, and those from the blank were mostly more negative than the measured ones.", "threshold_shift_of_all_cells_V": {"mean": -0.407, "standard_error": 0.08, "cells": 128, "mean_from_the_stack_with_no_layer": -0.143}, "r2SCAN": {"vacuum_step_hafnia_less_silica_eV": -1.572, "slab_gap_eV": 4.16, "highest_filled_state_shares": {"Si": 0.02, "O": 0.96, "Hf": 0.0, "Al": 0.02, "Ca": 0.01}, "lowest_empty_state_shares": {"Si": 0.0, "O": 0.39, "Hf": 0.61, "Al": 0.0, "Ca": 0.0}, "threshold_shift_V": -0.223, "largest_force_left_eV_per_angstrom": 0.08, "dopants": {"Al": {"effective_coordination_number": 4.04, "oxygen_bond_angstrom": 1.773, "share_of_its_oxygens_on_Si": 0.75, "share_of_its_oxygens_on_Hf": 0.31}, "Ca": {"effective_coordination_number": 4.83, "oxygen_bond_angstrom": 2.386, "share_of_its_oxygens_on_Si": 0.75, "share_of_its_oxygens_on_Hf": 0.31}}, "Si_O_Si_bridges": 39, "oxygens_on_one_Si": 19, "O_O_bonds": 0}, "structure_from_the_learned_potentials": {"cell_angstrom": [10.5, 10.5, 28.0], "elements": "Si O O Si O O Si O O O O O O O O O O O Si Si O Si O O O O Si Si O O Si O O Si Si O Si O Si Si O O O O Si Si O O O O O O O Si Si O O O Si Si Si O O Si O O O Si O O O Si O O O O Hf O O O O Hf O O O O Hf O O O O O O Hf O Hf O O Hf O O O O Hf Hf Hf Hf Hf O Hf Hf Hf Hf O Hf Hf Hf O Hf O O O O Hf O Hf O O O O O O O O O O Hf O O Hf O Hf O O Al O O O O O O Al O Al O Ca Ca Ca O O Al Ca", "tags": "001001101000110110010000100110111011001001111000011011011100100101110101111211211112112222121222212212221121211121221122111221112212122211222112111111111111111111", "positions_angstrom": [[9.808, 4.388, 5.842], [6.827, 3.411, 7.636], [0.443, 7.549, 11.216], [0.954, 9.727, 6.289], [6.502, 7.398, 5.293], [4.912, 6.79, 9.749], [2.953, 4.466, 8.986], [2.878, 5.903, 8.198], [8.594, 7.56, 9.64], [0.759, 0.532, 5.304], [5.803, 4.938, 5.845], [9.678, 7.114, 7.297], [2.292, 5.766, 15.024], [3.98, 1.808, 11.836], [9.866, 4.404, 7.457], [3.372, 8.56, 8.898], [9.002, 1.372, 12.014], [4.779, 7.23, 7.13], [6.358, 0.833, 6.277], [9.757, 1.626, 10.558], [8.28, 4.0, 5.448], [10.03, 7.358, 5.734], [0.396, 3.266, 5.349], [7.738, 0.859, 7.176], [6.077, 4.473, 10.072], [0.888, 8.255, 5.608], [6.811, 3.658, 6.039], [1.468, 8.666, 11.854], [4.608, 10.135, 10.698], [4.859, 0.7, 6.994], [10.362, 4.191, 8.993], [2.764, 7.916, 12.482], [6.355, 2.543, 12.262], [3.263, 0.778, 7.428], [5.811, 3.293, 8.956], [3.406, 4.834, 10.547], [3.914, 7.117, 8.474], [10.159, 9.804, 7.311], [3.517, 2.034, 13.369], [6.037, 6.415, 6.489], [4.265, 3.652, 8.455], [0.728, 1.516, 11.183], [5.832, 1.874, 9.761], [1.476, 3.842, 8.972], [0.81, 6.389, 15.457], [0.844, 1.93, 6.154], [7.196, 6.24, 7.647], [6.655, 10.052, 5.296], [10.175, 5.834, 5.167], [9.222, 2.982, 15.866], [10.141, 5.507, 9.919], [2.39, 1.992, 6.717], [1.928, 9.642, 10.66], [5.428, 1.242, 11.276], [7.415, 8.677, 5.691], [0.739, 9.61, 12.938], [9.54, 3.055, 9.802], [3.108, 0.787, 9.01], [9.21, 0.554, 7.823], [8.287, 7.394, 8.066], [9.06, 1.452, 15.405], [6.299, 2.237, 5.433], [8.869, 8.301, 5.046], [3.268, 9.9, 9.836], [10.222, 1.77, 7.354], [5.05, 5.891, 12.236], [6.384, 0.119, 12.118], [4.967, 5.472, 10.698], [7.6, 8.695, 7.333], [9.19, 0.545, 9.45], [2.43, 9.941, 6.957], [9.568, 6.796, 10.738], [8.14, 7.344, 17.118], [4.575, 1.366, 14.412], [2.244, 3.087, 16.166], [6.214, 9.002, 22.942], [6.435, 7.601, 15.734], [0.465, 5.658, 16.926], [2.716, 9.004, 22.944], [7.599, 1.238, 14.599], [9.75, 0.04, 19.296], [7.554, 6.449, 18.806], [3.499, 3.683, 13.686], [4.461, 6.599, 20.94], [0.71, 8.019, 15.678], [6.377, 0.108, 19.332], [4.459, 2.601, 22.516], [9.712, 6.563, 22.901], [0.963, 9.324, 21.131], [2.713, 3.75, 22.954], [7.09, 9.458, 16.498], [6.21, 1.308, 22.887], [7.543, 4.934, 17.268], [2.713, 10.439, 21.411], [0.955, 1.353, 20.931], [6.215, 10.439, 21.414], [4.459, 1.348, 20.931], [9.608, 5.562, 19.194], [9.714, 10.443, 21.417], [9.714, 9.006, 22.949], [0.468, 3.122, 18.398], [4.464, 9.322, 21.125], [7.963, 1.352, 20.935], [4.464, 7.855, 22.521], [4.658, 0.834, 18.648], [9.46, 4.07, 17.523], [0.96, 2.601, 22.521], [5.928, 3.732, 17.592], [6.208, 3.75, 22.944], [0.996, 6.509, 18.769], [9.202, 8.836, 16.39], [2.025, 2.196, 17.81], [7.966, 7.855, 22.522], [10.41, 8.197, 18.176], [6.211, 5.19, 21.42], [2.712, 5.19, 21.427], [4.326, 6.983, 18.8], [4.257, 10.446, 16.926], [0.964, 7.857, 22.526], [9.711, 1.31, 22.892], [4.977, 6.91, 16.917], [2.471, 8.076, 18.727], [8.17, 2.901, 18.592], [9.713, 5.193, 21.428], [7.966, 6.601, 20.939], [1.079, 9.727, 18.74], [10.226, 0.887, 14.472], [6.133, 7.761, 19.166], [7.964, 4.075, 21.134], [7.967, 9.324, 21.129], [2.747, 5.545, 19.175], [2.713, 6.562, 22.897], [8.59, 8.277, 14.63], [2.709, 1.308, 22.882], [0.962, 4.077, 21.139], [6.216, 6.559, 22.892], [5.732, 0.22, 15.608], [4.053, 2.707, 18.336], [4.458, 4.072, 21.129], [7.961, 2.604, 22.521], [9.71, 3.752, 22.953], [8.059, 0.99, 18.64], [2.753, 0.328, 19.283], [0.959, 6.604, 20.943], [0.506, 0.889, 12.829], [5.421, 8.938, 14.585], [10.216, 5.953, 14.352], [8.689, 6.55, 12.055], [5.913, 5.157, 19.186], [7.103, 6.179, 14.428], [1.297, 0.361, 17.145], [7.461, 1.316, 12.807], [9.03, 0.486, 16.758], [3.227, 4.25, 15.385], [2.085, 1.344, 13.604], [5.963, 4.302, 13.666], [5.134, 8.547, 12.293], [1.874, 10.008, 15.048], [4.917, 4.233, 15.975], [6.275, 1.696, 17.273], [8.704, 6.704, 13.798], [2.593, 5.69, 12.634]]}, "structure_after_r2SCAN": {"cell_angstrom": [10.5, 10.5, 28.0], "elements": "Si O O Si O O Si O O O O O O O O O O O Si Si O Si O O O O Si Si O O Si O O Si Si O Si O Si Si O O O O Si Si O O O O O O O Si Si O O O Si Si Si O O Si O O O Si O O O Si O O O O Hf O O O O Hf O O O O Hf O O O O O O Hf O Hf O O Hf O O O O Hf Hf Hf Hf Hf O Hf Hf Hf Hf O Hf Hf Hf O Hf O O O O Hf O Hf O O O O O O O O O O Hf O O Hf O Hf O O Al O O O O O O Al O Al O Ca Ca Ca O O Al Ca", "tags": "001001101000110110010000100110111011001001111000011011011100100101110101111211211112112222121222212212221121211121221122111221112212122211222112111111111111111111", "positions_angstrom": [[9.808, 4.388, 5.842], [6.827, 3.411, 7.636], [0.451, 7.462, 11.186], [0.954, 9.727, 6.289], [6.502, 7.398, 5.293], [4.902, 6.775, 9.756], [2.947, 4.456, 8.962], [2.878, 5.903, 8.198], [8.608, 7.572, 9.63], [0.759, 0.532, 5.304], [5.803, 4.938, 5.845], [9.678, 7.114, 7.297], [2.282, 5.624, 14.909], [4.011, 1.746, 11.706], [9.866, 4.404, 7.457], [3.352, 8.549, 8.864], [9.065, 1.316, 11.98], [4.779, 7.23, 7.13], [6.358, 0.833, 6.277], [9.804, 1.597, 10.529], [8.28, 4.0, 5.448], [10.03, 7.358, 5.734], [0.396, 3.266, 5.349], [7.738, 0.859, 7.176], [6.069, 4.429, 10.074], [0.888, 8.255, 5.608], [6.811, 3.658, 6.039], [1.471, 8.589, 11.786], [4.602, 10.076, 10.632], [4.859, 0.7, 6.994], [10.377, 4.16, 8.969], [2.779, 7.852, 12.399], [6.394, 2.419, 12.15], [3.263, 0.778, 7.428], [5.808, 3.265, 8.938], [3.395, 4.81, 10.523], [3.914, 7.117, 8.474], [10.159, 9.804, 7.311], [3.54, 1.928, 13.237], [6.037, 6.415, 6.489], [4.265, 3.652, 8.455], [0.779, 1.476, 11.134], [5.842, 1.813, 9.668], [1.486, 3.808, 8.929], [0.786, 6.226, 15.31], [0.844, 1.93, 6.154], [7.196, 6.24, 7.647], [6.655, 10.052, 5.296], [10.175, 5.834, 5.167], [9.16, 2.844, 15.676], [10.155, 5.487, 9.857], [2.39, 1.992, 6.717], [1.897, 9.594, 10.603], [5.461, 1.153, 11.175], [7.415, 8.677, 5.691], [0.739, 9.513, 12.874], [9.57, 3.032, 9.798], [3.089, 0.786, 9.004], [9.21, 0.554, 7.823], [8.287, 7.394, 8.066], [9.053, 1.297, 15.262], [6.299, 2.237, 5.433], [8.869, 8.301, 5.046], [3.244, 9.883, 9.8], [10.222, 1.77, 7.354], [5.031, 5.842, 12.215], [6.444, 0.004, 11.959], [4.954, 5.434, 10.677], [7.6, 8.695, 7.333], [9.195, 0.524, 9.443], [2.43, 9.941, 6.957], [9.57, 6.747, 10.684], [8.086, 7.176, 16.956], [4.642, 1.276, 14.247], [2.208, 2.924, 15.979], [6.152, 8.767, 22.742], [6.408, 7.442, 15.574], [0.406, 5.47, 16.749], [2.654, 8.77, 22.744], [7.6, 1.046, 14.468], [9.674, -0.199, 19.101], [7.495, 6.244, 18.617], [3.484, 3.571, 13.543], [4.399, 6.364, 20.739], [0.699, 7.848, 15.533], [6.301, -0.106, 19.135], [4.397, 2.367, 22.316], [9.65, 6.328, 22.701], [0.901, 9.089, 20.93], [2.65, 3.515, 22.753], [7.062, 9.297, 16.358], [6.148, 1.074, 22.686], [7.492, 4.744, 17.091], [2.651, 10.204, 21.21], [0.893, 1.119, 20.731], [6.153, 10.205, 21.214], [4.396, 1.114, 20.73], [9.553, 5.348, 19.012], [9.652, 10.208, 21.216], [9.652, 8.772, 22.748], [0.423, 2.918, 18.195], [4.402, 9.087, 20.925], [7.901, 1.118, 20.734], [4.402, 7.621, 22.32], [4.594, 0.62, 18.439], [9.407, 3.885, 17.351], [0.898, 2.366, 22.321], [5.892, 3.524, 17.424], [6.145, 3.515, 22.743], [0.945, 6.306, 18.591], [9.166, 8.675, 16.249], [1.978, 2.003, 17.601], [7.903, 7.621, 22.321], [10.368, 7.987, 17.993], [6.149, 4.955, 21.22], [2.649, 4.956, 21.226], [4.266, 6.768, 18.612], [4.189, 10.278, 16.686], [0.901, 7.623, 22.326], [9.649, 1.076, 22.691], [4.933, 6.743, 16.728], [2.418, 7.862, 18.554], [8.121, 2.692, 18.398], [9.651, 4.958, 21.227], [7.904, 6.367, 20.738], [1.025, 9.526, 18.55], [10.265, 0.773, 14.383], [6.068, 7.538, 18.998], [7.901, 3.841, 20.933], [7.905, 9.09, 20.928], [2.69, 5.323, 18.97], [2.651, 6.328, 22.697], [8.57, 8.118, 14.492], [2.647, 1.073, 22.681], [0.9, 3.842, 20.938], [6.154, 6.325, 22.691], [5.731, 0.066, 15.426], [4.001, 2.5, 18.14], [4.396, 3.838, 20.928], [7.899, 2.369, 22.32], [9.648, 3.518, 22.753], [7.992, 0.783, 18.462], [2.714, 0.09, 19.085], [0.897, 6.369, 20.743], [0.539, 0.794, 12.761], [5.415, 8.791, 14.413], [10.223, 5.793, 14.176], [8.657, 6.438, 11.953], [5.854, 4.939, 18.998], [7.105, 6.003, 14.317], [1.244, 0.168, 16.964], [7.494, 1.188, 12.688], [9.001, 0.333, 16.604], [3.204, 4.1, 15.24], [2.146, 1.182, 13.501], [5.958, 4.172, 13.546], [5.165, 8.431, 12.146], [1.943, 9.8, 14.926], [4.889, 4.058, 15.824], [6.232, 1.485, 17.1], [8.691, 6.54, 13.685], [2.551, 5.628, 12.563]]}, "run_times": ["melt and quench of 2 cells with the learned potential PET-MAD, 64 runs (162 atoms): 1,917 to 4,628 s each on 4 vCPUs (AMD EPYC, Intel Xeon).", "r²SCAN relaxation, 128 runs (162 atoms): 103 to 1,247 s each on 16 vCPUs (AMD EPYC, Intel Xeon).", "HSE06 single point, 4 runs (162 atoms): 404 to 486 s each on 16 vCPUs (AMD EPYC)."]}